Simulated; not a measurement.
{"formula": "C6H11N3O6", "space_group": "P-1", "property": "spin–orbit splittings at the band edges", "method": {"name": "r²SCAN with spin–orbit coupling", "program": "dft", "known_error": "In our tests on 11 semiconductors with no atom heavier than tellurium, r²SCAN's split-off energies were typically 5% under the measured ones (in Carrier and Wei, arXiv:cond-mat/0403409), while its gaps are usually too narrow, and its spin splittings have had only one test against measurement (Sakano et al., arXiv:1205.3005)."}, "notes": ["The bands, and so the gap, were made self-consistent with spin–orbit coupling, with no atom moved.", "The crystal has an inversion, which with time reversal keeps every level twofold, so no band's spins are split.", "Coordinates of k are in the reciprocal axes of the conventional cell.", "The remaining notes are on the crystal's structure and ground state.", "In a crystal of molecules, the gap in r²SCAN+rVV10 was typically 35 to 45% narrower than by G₀W₀ in our tests."], "values": {"r²SCAN_gap_without_the_coupling_eV": 3.22, "r²SCAN_gap_with_the_coupling_eV": 3.22, "valence_top_at": "zone-boundary point k = (0.5, 0, 0.5)", "conduction_bottom_at": "zone-boundary point k = (0.5, 0, 0.5)", "valence_spin_splitting_meV": 0, "valence_spin_splitting_coefficient_α_eV_Å": 0, "conduction_spin_splitting_meV": 0, "conduction_spin_splitting_coefficient_α_eV_Å": 0}, "structure": {"cell": {"a": 6.278, "b": 6.444, "c": 11.44, "alpha": 88.44, "beta": 79.07, "gamma": 82.27}, "sites": [["C", "2i", 0.0608, 0.2193, 0.2523], ["C", "2i", 0.1314, 0.6764, 0.8864], ["C", "2i", 0.224, 0.6657, 0.5664], ["C", "2i", 0.2347, 0.1284, 0.3158], ["C", "2i", 0.2484, 0.1544, 0.0385], ["C", "2i", 0.2605, 0.6276, 0.7779], ["H", "2i", 0.1524, 0.5403, 0.5328], ["H", "2i", 0.1669, 0.6537, 0.975], ["H", "2i", 0.175, 0.1921, 0.6972], ["H", "2i", 0.1845, 0.8091, 0.5187], ["H", "2i", 0.1926, 0.1896, 0.9549], ["H", "2i", 0.2905, -0.0135, 0.0485], ["H", "2i", 0.2996, 0.1419, 0.565], ["H", "2i", 0.4003, 0.625, 0.5559], ["H", "2i", 0.426, 0.5501, 0.7549], ["H", "2i", 0.3876, 0.2358, 0.0426], ["H", "2i", 0.4825, 0.0424, 0.7022], ["O", "2i", 0.0359, 0.7788, 0.1872], ["O", "2i", 0.2096, 0.1452, 0.4241], ["O", "2i", 0.2249, 0.6089, 0.3088], ["O", "2i", 0.3211, 0.1674, 0.6451], ["O", "2i", 0.3515, 0.6023, 0.1182], ["O", "2i", 0.4068, 0.0323, 0.247], ["N", "2i", 0.0664, 0.2299, 0.1338], ["N", "2i", 0.1397, 0.6929, 0.6937], ["N", "2i", 0.2062, 0.6618, 0.2054]], "relaxed_in": "r²SCAN+rVV10", "starting_structure": "a measured one from the Crystallography Open Database"}, "ground_state": {"method": "r²SCAN+rVV10", "program": "dft", "energy_above_hull_meV_per_atom": 327, "magnetic_order": "none"}, "notes_on_the_results": {"notes": ["Without the coupling, neither edge is a threefold level that lies clear of the other bands, so no split-off energy is given.", "The remaining notes are on the crystal's structure and ground state.", "Its volume ends 7% smaller than in the measured structure from which it began. The calculation leaves out thermal and zero-point expansion."]}, "run_times": {"this_property": ["r²SCAN single point, 2 runs (52 atoms): 8 s (24 k-points) and 19 s (96 k-points) on 16 vCPUs (AMD EPYC).", "r²SCAN single point with band energies, 3 runs (52 atoms, 24 k-points): from 9 s (bands at 24 k-points) to 20 s (bands at 107 k-points) on 16 vCPUs (AMD EPYC), summing to 38 s.", "r²SCAN+SOC single point with band energies (52 atoms, 24 k-points, with a search for the band edges over many further k-points): 19 s on 16 vCPUs (AMD EPYC).", "Together these used 22 vCPU-minutes."]}}